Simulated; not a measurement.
{"formula": "MnCoRhZn", "space_group": "F-43m", "property": "optical response and colour of a metal", "method": {"name": "r²SCAN", "program": "dft", "known_error": "In our tests on 21 metals, its reflectance near 633 nm missed the measured one by 4 percentage points in the median, but by 19 to 28 in copper, TiN and AuAl₂, and in an earlier test by 38 in VN."}, "notes": ["The spectrum is that of independent particles, without local fields or spin–orbit coupling. The free electrons' damping isn't calculated, but taken as 0.1 eV. The transitions between bands are smeared by 0.1 eV, and their lifetimes, which would smooth peaks and dips, are left out.", "A reflectance is a flat surface's at normal incidence, and the colour is that of its mirror reflection in daylight. They and ε are means over polarisations. The film is free-standing and has that mean ε, and the sunlight is AM1.5G. The sphere is far smaller than the wavelength, and a value for a range is a mean over photon energy. The dip is the lowest clear local minimum from 390 to 750 nm, and its place is only rough.", "These are the figures of the magnetic order that is given, and can change much with that order. The plasma energy and colour can be far off if the moments are false. Its magnetic order, with its orbitals, has less symmetry than the structure, and so adds to any difference between polarisations. Domains, or warmth, would average that part out.", "The lowest plasmon is taken as the first energy at which ε₁ rises through zero with an ε₂ under 2, or under 5 if that zero is sharp. The strongest peak of energy loss can lie far higher. Over 8 eV ε₁ often grazes zero, so the plasmon can be many eV wide, and another zero could have counted. Its energy hasn't been tested against measurement.", "The remaining notes are on the crystal's structure and ground state.", "r²SCAN puts the magnetic metals Cr, Fe and Co too low in energy beside many of their compounds, so one that has been made can seem unstable, most of all where that element is among its competing phases.", "r²SCAN can give a metal moments that are too large, or that the real one lacks, and can choose the wrong order."], "caution": "The crystal's structure or ground state is in some doubt; see the notes after the results.", "values": {"unscreened_plasma_energy_of_free_electrons_eV": 3.71, "polarisation_of_plasmon_and_onset": "in the direction in which the crystal conducts best", "lowest_plasmon_eV": 14.37, "interband_onset_eV": null, "reflectance_percent": {"450 nm": 54, "550 nm": 56, "633 nm": 58, "650 nm": 58}, "permittivity_at_633_nm": {"ε1": 1.4, "ε2": 28}, "dip_in_reflectance": {"wavelength_nm": 480, "reflectance_percent": 52}, "interband_ε2": {"0.5 eV": 58, "0.75 eV": 33, "1 eV": 37, "1.25 eV": 29, "1.5 eV": 30, "2 eV": 27, "3 eV": 18, "5 eV": 7.0}, "colour_CIELAB": {"L*": 80, "a*": 1, "b*": 3, "C*": 3}, "sunlight_absorbed_by_an_opaque_piece_percent": 41, "daylight_through_a_10_nm_film_percent": 19, "width_of_hyperbolic_range_eV": null, "absorption_of_a_small_sphere_in_water_um2_per_um3": {"400 to 700 nm": 12, "700 to 1350 nm": 4.3}, "mean_interband_ε2_from_800_to_2500_nm": 35}, "structure": {"cell": {"a": 5.914}, "sites": [["Mn", "4a", 0, 0, 0], ["Co", "4c", 0.25, 0.25, 0.25], ["Rh", "4d", 0.75, 0.75, 0.75], ["Zn", "4b", 0.5, 0.5, 0.5]], "relaxed_in": "r²SCAN", "starting_structure": "a calculated one from the Open Quantum Materials Database"}, "ground_state": {"method": "r²SCAN", "program": "dft", "energy_above_hull_meV_per_atom": 91, "magnetic_order": "antiferromagnetic"}, "notes_on_the_results": {"notes": ["The free electrons' plasma energy is 3.71 eV (4.4 at 38° from c, 4.4 at 38° from b and 1.5 at 55° from a). The plasmon is given for light polarised in the direction in which the crystal conducts best. That polarisation's ε₁ first rises through zero at 1.33 eV, but with an ε₂ of 27 that is too damped to count as a plasmon. The lowest zero that is sharp, or has little loss, is the plasmon at 14.37 eV.", "Up to 8 eV, the mean ε₂ of the transitions between bands has a local peak of 4.8 at 7.3 eV. For light polarised in the direction in which the crystal conducts best, the ε₂ of the transitions between bands is already over 1 at 0.3 eV, the lowest energy that is looked at, so no onset is given. A clear window, in which it stays under 1 just above the plasmon, is looked for only where the plasmon lies under 5 eV.", "At 633 nm, depending on the polarisation, the reflectance runs from 57 to 60%, a contrast of 4 points by the unrounded values.", "The absorption of a small sphere of it in water has no strong, clear peak between 0.5 and 5 eV, but rises to 76 μm² per μm³ by 5 eV. The sphere's plasmon needs ε₁ near −3.5 and a small ε₂.", "From 0.3 eV, the lowest energy that is looked at, to 1.32 eV, ε₁ is negative for one polarisation and positive for another, and that is the widest of several such stretches. But to count as hyperbolic it has to be larger in size than ε₂ in both, and no such range is 0.05 eV wide. Within that stretch it comes nearest at 0.60 eV, where ε is −47 + 62i at 35° from c and 34 + 27i at 55° from a.", "The order of its spins splits polarisations that the structure makes alike, so its contrast between polarisations and any hyperbolic range may owe something to that order, and aren't given as values.", "The remaining notes are on the crystal's structure and ground state.", "In its magnetic order, a distortion strains the crystal by up to 1.3% and shifts atoms by up to 0.03 Å, which is averaged out in the structure that is given."]}, "run_times": {"this_property": ["r²SCAN single point with independent-particle optics (8 atoms, 864 k-points, 127 bands, k·p interpolation between the k-points, spin-polarised): 6.0 min on 4 vCPUs (Intel Xeon)."]}}